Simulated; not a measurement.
{"formula": "Nb2F13", "space_group": "P-1", "property": "electric field gradients and quadrupole couplings", "method": {"name": "r²SCAN+rVV10", "program": "dft", "known_error": "In our tests on 74 crystals, none a known magnet or with a U, 83 quadrupole couplings lay typically 10% from the measured ones, but small ones can be far off, and in four salts with nearly degenerate d orbitals Fe's Mössbauer splittings were mostly 1.6 to 3 times too large."}, "notes": ["The gradients are for atoms at rest. Vzz is the tensor's principal value of largest size. A coupling is the size of eQVzz/h, for the isotope's tabulated quadrupole moment Q (Stone, IAEA, INDC(NDS)-0833, 2021). A site's number counts its element's sites in the structure's order.", "The gradients are those of the magnetic state, whose order, uneven filling of the orbitals or slight distortion can give a site a gradient or an asymmetry that the structure's symmetry forbids. Where it makes a site's atoms differ, the largest is given. An NQR line leaves out the hyperfine field of that order, which would split it.", "The remaining notes are on the crystal's structure and ground state.", "Where the moments lie on non-metals, the gap in r²SCAN+rVV10 can be far narrower than a hybrid functional's.", "r²SCAN+rVV10 can choose the wrong magnetic order, or give one to a crystal that really has none."], "caution": "Some of these results are doubtful; see the notes after them.", "values": {"sites": {"Nb": {"Vzz_1e21_V_per_m2": 12.3, "asymmetry": 0.86, "Vzz_axis": "at 44° to its shortest bond (to F)", "isotope": "93Nb", "quadrupole_coupling_size_MHz": 94.8, "highest_NQR_line_MHz": 14.8}, "F1": {"Vzz_1e21_V_per_m2": 26.2, "asymmetry": 0.45}, "F2": {"Vzz_1e21_V_per_m2": 6.26, "asymmetry": 0.53}, "F3": {"Vzz_1e21_V_per_m2": -8.18, "asymmetry": 0.32}, "F4": {"Vzz_1e21_V_per_m2": 7.0, "asymmetry": 0.92}, "F5": {"Vzz_1e21_V_per_m2": 6.49, "asymmetry": 0.6}, "F6": {"Vzz_1e21_V_per_m2": 62.3, "asymmetry": 0.01}, "F7": {"Vzz_1e21_V_per_m2": 3.69, "asymmetry": 0.98}}}, "structure": {"cell": {"a": 5.034, "b": 6.056, "c": 7.068, "alpha": 71.86, "beta": 86.47, "gamma": 79.97}, "sites": [["Nb", "2i", 0.1687, 0.8691, 0.3295], ["F", "1a", 0, 0, 0], ["F", "2i", 0.0395, 0.6239, 0.2887], ["F", "2i", 0.0642, 0.1981, 0.1793], ["F", "2i", 0.1904, 0.0852, 0.5212], ["F", "2i", 0.3445, 0.6729, 0.5556], ["F", "2i", 0.3798, 0.568, 0.9552], ["F", "2i", 0.4896, 0.8694, 0.1917]], "relaxed_in": "r²SCAN+rVV10", "starting_structure": "a calculated one from the Alexandria database"}, "ground_state": {"method": "r²SCAN+rVV10", "program": "dft", "energy_above_hull_meV_per_atom": 81, "magnetic_order": "ferromagnetic", "kind_of_order_is_decided_in_this_method": false}, "notes_on_the_results": {"notes": ["By Löwdin's projections, Nb's d orbitals hold 2.65 electrons, and dxy + dx²−y² − (dxz + dyz)/2 − dz² is +0.04, with z along the axis of Vzz. These counts move charge from anions to cations, so they compare only between sites with like neighbours, and to about 0.03 electron. A positive imbalance makes Vzz more positive, but uneven p orbitals, which aren't counted, often outweigh it.", "Where the asymmetry is near 1, Vzz's sign and axis say little.", "The remaining notes are on the crystal's structure and ground state.", "The magnetic order is undecided, since the lowest states are too close to rank with confidence."]}, "run_times": {"this_property": ["r²SCAN+rVV10 single point with electric field gradients (15 atoms, 216 k-points, spin-polarised): 48 s on 16 vCPUs (AMD EPYC).", "r²SCAN+rVV10 single point (15 atoms, 216 k-points, spin-polarised): 56 s on 16 vCPUs (AMD EPYC).", "Together these used 28 vCPU-minutes."]}}